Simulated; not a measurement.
{"formula": "SmRu3B2", "space_group": "P6/mmm", "property": "electric field gradients and quadrupole couplings", "method": {"name": "r²SCAN", "program": "our DFT code", "known_error": "In our tests on 74 crystals, 83 quadrupole couplings of various elements lay typically 10% from the measured ones, and within 25% four times in five, though small ones can be far off."}, "notes": ["The gradients are for atoms at rest. Vzz is the tensor's principal value of largest size. A coupling is the size of eQVzz/h, for the isotope's tabulated quadrupole moment Q (Stone, IAEA, INDC(NDS)-0833, 2021).", "In our tests on five metals of lanthanides with 4f in the core, each relaxed in both codes, our DFT code's and VASP's gradients at atoms other than the lanthanide and Pt differed by up to a quarter, and small ones and their asymmetries by more.", "Any hyperfine field from the 4f moments of Sm is left out.", "The remaining notes are on the crystal's structure and ground state.", "Sm is calculated as trivalent, with its 4f electrons held in the core, so their moment and levels are left out. Its PAW file is pslibrary's, regenerated with an added f projector that was set by agreement with VASP."], "caution": "Some of these results are doubtful; see the notes after them.", "values": {"sites": {"Sm": {"Vzz_1e21_V_per_m2": null}, "Ru": {"Vzz_1e21_V_per_m2": -6.58, "asymmetry": 0.89, "isotope": "101Ru", "quadrupole_coupling_size_MHz": 73.2, "highest_NQR_line_MHz": 19.7}, "B": {"Vzz_1e21_V_per_m2": -0.15, "asymmetry": 0.0, "Vzz_axis": "along c", "isotope": "11B", "quadrupole_coupling_size_MHz": 0.143, "highest_NQR_line_MHz": 0.072}}}, "structure": {"cell": {"a": 5.51, "c": 3.024}, "sites": [["Sm", "1a", 0, 0, 0], ["Ru", "3g", 0.5, 0, 0.5], ["B", "2c", "1/3", "2/3", 0]], "relaxed_in": "r²SCAN", "starting_structure": "a measured one from the Crystallography Open Database"}, "ground_state": {"method": "r²SCAN", "program": "our DFT code", "energy_above_hull_meV_per_atom": 22, "magnetic_order_without_4f_moments": "none"}, "notes_on_the_results": {"notes": ["In 10²¹ V/m², Vzz comes out as +28.4 (asymmetry 0.00) at Sm. That isn't given as a value, since the 4f electrons are frozen as a round shell, which leaves out their own gradient.", "By Löwdin's projections, B's p orbital along the axis of Vzz holds 0.84 electrons, and the two across it 0.84 each on average. These counts move charge from anions to cations, so they compare only between sites with like neighbours, and to about 0.03 electron. In our tests an imbalance of under 0.2 electron followed the gradient poorly.", "At Ru, a coarser mesh of k-points may change the gradient by up to a quarter, or by 0.04 × 10²¹ V/m² where it is small.", "Where the asymmetry is near 1, Vzz's sign and axis say little."]}, "run_times": {"this_property": ["Our DFT code, r²SCAN single point with electric field gradients, 2 runs (6 atoms): 18 s (3,024 k-points) and 29 s (6,075 k-points) on 4 vCPUs (AMD EPYC).", "Our DFT code, r²SCAN single point (6 atoms, 1,296 k-points): 14 s on 4 vCPUs (AMD EPYC).", "Together these used 4.1 vCPU-minutes."]}}